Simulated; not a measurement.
{"step": "CCHCHCHC* → CCHCHCC* + H*", "face": "Mo₅Si₃(110)", "about": "Part of a network of reactions for the thermal atomic layer deposition of Mo5Si3 on itself. The slab was cut from the crystal at rev-vdW-DF2's lattice (a = 9.661, c = 4.905 Å), and is 6.8 Å thick, with its lowest 39% of atoms held and Si outermost. In rev-vdW-DF2 it had the lowest surface energy of 18 endings of 3 low-index faces that aren't polar, each in its smallest cell, at chemical potentials midway between those of the film's equilibria with its two neighbouring solids. In rev-vdW-DF2's tests of this slab with Cl, CO and an adatom, a finer k-mesh than the energies' moved an energy of adsorption by up to 0.01 eV (0.7%), a wider cell (where the site was the same) by 0.010 eV (0.5%), and more held layers by 0.11 eV (5.8%), where the percentages are of those energies' mean size.", "method": "Plane-wave PAW DFT in our DFT code. rev-vdW-DF2 made the structures and vibrations, from starts that learned potentials proposed, and r²SCAN+rVV10, optB88-vdW and RPBE are single points on those structures. optB88-vdW is close kin to rev-vdW-DF2, so their agreement shows little, and RPBE has no dispersion, so it binds large fragments too weakly. A star marks what is adsorbed. Each fragment is alone in its cell on a clean face, where a film that grows is crowded and rough. Energies are electronic, with no zero-point energy unless they say so. The slab is Mo30Si24, with its lowest 21 atoms held, in a cell of 1.01 nm² by 25 Å, with a dipole correction. Its k-mesh is 2×2 shifted for structures and 3×3 for energies, which are extrapolated from a Gaussian smearing of 0.2 eV. Each energy had a search for lower electronic states. rev-vdW-DF2's also tested for a magnet, and the other methods have spin only where it found one. Wavenumbers are with the slab held still, so by the reduced mass the stretch of a bond to one of its atoms is too low, by up to about half where that atom is much the lighter. Reactants and products are each at their lowest found, and apart, from runs that aren't among those timed here. Atoms count as bonded within 1.22 times the sum of their covalent radii plus 0.1 Å, and hollows of different stacking aren't told apart.", "search": "The learned potential PET-MAD began 18 scans and 40 guesses with the bonds half made, and refined the lowest, which it also tried at 24 other places. Another learned potential climbed from 32 copies of the lowest tops. DFT tried 3 of the lowest paths, and a lower one may exist. Moves between sites and conformers are taken to be faster than the step. One calculator jumped between all these structures, which is the likely cause of any warning on its trajectory's energy.", "known_errors": ["Against 15 barriers of small molecules on Ru, Rh, Ir and NiAl, derived from measurements (three are those of functionals that match molecular beams, one of them RPBE), the mean absolute error was 0.41 eV (46% of the mean size) in rev-vdW-DF2, 0.50 (55%) in r²SCAN+rVV10, 0.35 (39%) in optB88-vdW and 0.16 (18%) in RPBE. On average rev-vdW-DF2 put the 7 from the gas 0.56 eV (77%) too low, the 5 splittings on the surface 0.29 eV (31%) too low and the 3 recombinations 0.28 eV (22%) too high. In rev-vdW-DF2, 29 differences between them of over 0.2 eV (0.87 on average) were 58% off, and 86% had the right sign. So rev-vdW-DF2 missed our pass mark (0.2 eV and 25%, with differences under 50% off and 85% right in sign). RPBE met it. Trends between faces are barely tested. No measured case had a halogen, a precursor or a large ligand, or was on Mo or a silicide.", "A random 162 steps were searched again on PET-MAD alone, about three times as hard and from another seed. In rev-vdW-DF2 its top was over 0.1 eV lower (about 14% of a typical barrier) in 24, and that much higher in 11. Only 10 of the lower ones were converged saddles that lead to the products, and those were at most 0.5 eV lower.", "As a test of the program alone, VASP made r²SCAN+rVV10 single points on the same structures for 1099 steps of smaller fragments without spin. Its barriers differed from our DFT code's by a mean 0.004 eV (0.6% of their mean size), and by at most 0.03."], "outcome": "The top is a saddle that was converged on DFT's forces, with a negative curvature along its mode. DFT relaxations from its two sides gave the structures before and after it. Those could stop at 0.05 eV/Å, so either may be a shelf and no true minimum.", "top_above_the_reactants_eV": {"rev-vdW-DF2": 1.5, "r²SCAN+rVV10": 1.65, "optB88-vdW": 1.49, "RPBE": 1.44, "range": "0.21 eV, 14% of their mean size (0.16 eV without RPBE)"}, "reaction_energy_eV": {"rev-vdW-DF2": 0.53, "r²SCAN+rVV10": 0.65, "optB88-vdW": 0.47, "RPBE": 0.55, "range": "0.18 eV, 33% of their mean size (0.18 eV without RPBE)", "signs": "agree"}, "rates": {"about": "By transition-state theory, at kT/h over the highest in free energy of the top and the two sides, with no tunnelling, diffusion or count of equivalent paths. Where two fragments meet, a constant is per site, and is to be multiplied by both coverages. The adsorbate's atoms vibrate harmonically on a rigid slab, with imaginary modes and those under 50 cm⁻¹ raised to that, which understates the entropy of what is loosely bound.", "°C": [200, 300, 400], "forward": {"rev-vdW-DF2_zero_point_change_to_the_top_eV": -0.19, "rev-vdW-DF2_prefactor_over_the_top_at_300_°C_per_s": "3.9e+13", "log10_rate_constant_per_s": {"rev-vdW-DF2": [-0.5, 2.1, 3.9], "r²SCAN+rVV10": [-2.1, 0.8, 2.8], "optB88-vdW": [-0.4, 2.2, 4.0], "RPBE": [0.1, 2.6, 4.3], "range": [2.2, 1.8, 1.5], "range_without_RPBE": [1.7, 1.4, 1.2]}}, "backward": {"rev-vdW-DF2_zero_point_change_to_the_top_eV": -0.02, "rev-vdW-DF2_prefactor_over_the_top_at_300_°C_per_s": "5.0e+12", "log10_rate_constant_per_s": {"rev-vdW-DF2": [2.6, 4.4, 5.6], "r²SCAN+rVV10": [2.2, 4.1, 5.4], "optB88-vdW": [2.0, 3.9, 5.3], "RPBE": [3.4, 5.0, 6.2], "range": [1.4, 1.1, 0.9], "range_without_RPBE": [0.6, 0.5, 0.3]}}}, "in_rev-vdW-DF2": {"apart": {"CCHCHCHC*": "C to 1 Mo and 2 Si (×2); C to 1 Mo (×2); C to 2 Mo", "CCHCHCC*": "C to 2 Mo and 1 Si; C to 1 Si; C to 2 Mo", "H*": "H to 2 Mo"}, "along_the_path": {"before": {"eV_against_the_top_on_the_structures_mesh": -0.4, "parting_C2–H3_Å": 1.16, "bonded": "C to 2 Mo and 1 Si; C to 2 Mo; H to 1 Mo; C to 1 Mo and 2 Si"}, "top": {"eV_against_the_top_on_the_structures_mesh": 0.0, "parting_C2–H3_Å": 1.83, "bonded": "C to 2 Mo and 1 Si; C to 2 Mo; H to 1 Mo; C to 1 Mo and 2 Si"}, "after": {"eV_against_the_top_on_the_structures_mesh": -0.11, "parting_C2–H3_Å": 2.33, "bonded": "C to 2 Mo and 1 Si; C to 2 Mo; H to 1 Mo and 1 Si; C to 1 Mo and 2 Si"}}, "at_the_top": {"bonds_to_the_slab_Å": {"C1–Si(s)": [1.79], "C1–Mo(s)": [2.22, 2.22], "C2–Mo(s)": [2.25, 2.25], "H3–Mo(s)": [1.76], "C8–Si(s)": [1.84, 1.86], "C8–Mo(s)": [2.34]}, "own_bonds_Å": {"C1–C2": 1.34, "C2–C4": 1.46, "C4–H5": 1.09, "C4–C6": 1.35, "C6–H7": 1.09, "C6–C8": 1.46}, "bader_charge_e": -3.05, "bader_charges_e": {"C1": -1.1, "C2": -0.28, "H3": -0.18, "C4": 0.01, "H5": 0.05, "C6": 0.02, "H7": 0.04, "C8": -1.62}, "work_function_eV": {"clean": 4.92, "with_it": 4.43}, "d_band_centre_of_the_bonded_atoms_when_clean_eV": -0.32, "largest_move_of_a_slab_atom_Å": 0.26, "wavenumbers_cm-1": "617i 147 210 287 326 368 386 425 442 518 555 625 720 768 900 997 1094 1156 1321 1530 1565 1719 3046 3076", "structure_Å": "C1 0.00 0.00 0.25; C2 -0.89 0.75 0.91; H3 -0.59 2.55 0.78; C4 -1.53 0.62 2.22; H5 -1.23 1.24 3.06; C6 -2.41 -0.40 2.30; H7 -2.83 -0.72 3.26; C8 -2.80 -1.07 1.06; Si(s) 1.00 -0.98 -0.86; Mo(s) -0.05 1.96 -0.79; Mo(s) -1.90 -0.14 -0.89; Si(s) -2.40 -2.59 0.05; Si(s) -4.30 -0.87 0.02"}}, "run_times": ["a search for a fragment's poses with the learned potential PET-MAD (62 atoms): 845 s on 16 vCPUs (Intel Xeon).", "a search for a step's saddles with the learned potential PET-MAD (62 atoms): 474 s on 16 vCPUs (AMD EPYC).", "rev-vdW-DF2 search for a saddle and its ends in our DFT code, with the learned potential PET-MAD choosing the steps (62 atoms): 418 s on 16 vCPUs (AMD EPYC).", "rev-vdW-DF2 relaxation of a slab in our DFT code (54 atoms): 20 s on 16 vCPUs (AMD EPYC).", "rev-vdW-DF2 single point on a slab in our DFT code, with a search for lower electronic states, 3 runs (54 to 62 atoms): 17 to 221 s each on 16 vCPUs (AMD EPYC, Intel Xeon).", "r²SCAN+rVV10 single point on a slab in our DFT code, with a search for lower electronic states, 2 runs (54 to 62 atoms): 51 to 101 s each on 16 vCPUs (AMD EPYC).", "optB88-vdW single point on a slab in our DFT code, with a search for lower electronic states, 2 runs (54 to 62 atoms): 39 to 41 s each on 16 vCPUs (Intel Xeon).", "RPBE single point on a slab in our DFT code, with a search for lower electronic states, 2 runs (54 to 62 atoms): 20 to 41 s each on 16 vCPUs (AMD EPYC, Intel Xeon).", "searches for saddles and their ends with a learned potential, and not DFT (62 atoms): 25 s on one shared H100.", "rev-vdW-DF2 force constants of an adsorbate by finite differences in our DFT code, 2 runs (62 atoms): 345 to 815 s each on 16 vCPUs (AMD EPYC, Intel Xeon)."]}